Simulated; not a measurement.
{"formula": "MnPd4Al", "space_group": "Cmmm", "property": "electric field gradients and quadrupole couplings", "method": {"name": "r²SCAN", "program": "our DFT code", "known_error": "In our tests on 74 crystals, none a known magnet or with a U, 83 quadrupole couplings lay typically 10% from the measured ones, but small ones can be far off, and in four salts with nearly degenerate d orbitals Fe's Mössbauer splittings were mostly 1.6 to 3 times too large."}, "notes": ["The gradients are for atoms at rest. Vzz is the tensor's principal value of largest size. A coupling is the size of eQVzz/h, for the isotope's tabulated quadrupole moment Q (Stone, IAEA, INDC(NDS)-0833, 2021). A site's number counts its element's sites in the structure's order.", "The remaining notes are on the crystal's structure and ground state.", "r²SCAN can give a metal moments that are too large, or that the real one lacks, and can choose the wrong order."], "caution": "Some of these results are doubtful; see the notes after them.", "values": {"sites": {"Mn": {"Vzz_1e21_V_per_m2": -0.31, "asymmetry": 0.75, "isotope": "55Mn", "quadrupole_coupling_size_MHz": 2.51, "highest_NQR_line_MHz": 0.692}, "Pd1": {"Vzz_1e21_V_per_m2": 1.49, "asymmetry": 0.61, "isotope": "105Pd", "quadrupole_coupling_size_MHz": 23.7, "highest_NQR_line_MHz": 6.7}, "Pd2": {"Vzz_1e21_V_per_m2": 1.69, "asymmetry": 0.57, "isotope": "105Pd", "quadrupole_coupling_size_MHz": 27.0, "highest_NQR_line_MHz": 7.67}, "Al": {"Vzz_1e21_V_per_m2": -0.14, "asymmetry": 0.41, "Vzz_axis": "along b", "isotope": "27Al", "quadrupole_coupling_size_MHz": 0.496, "highest_NQR_line_MHz": 0.144}}}, "structure": {"cell": {"a": 4.131, "b": 10.285, "c": 4.125}, "sites": [["Mn", "2a", 0, 0, 0], ["Pd", "4i", 0, 0.346, 0], ["Pd", "4j", 0, 0.1548, 0.5], ["Al", "2c", 0.5, 0, 0.5]], "relaxed_in": "r²SCAN", "starting_structure": "a calculated one from the Alexandria database"}, "ground_state": {"method": "r²SCAN", "program": "our DFT code", "energy_above_hull_meV_per_atom": 32, "magnetic_order": "antiferromagnetic"}, "notes_on_the_results": {"notes": ["At Al, a coarser mesh of k-points changes the gradient by 11%.", "By Löwdin's projections, Al's p orbital along the axis of Vzz holds 0.79 electrons, and the two across it 0.77 each on average. These counts move charge from anions to cations, so they compare only between sites with like neighbours, and to about 0.03 electron. In our tests an imbalance of under 0.2 electron followed the gradient poorly.", "The gradient at Pd1 and Pd2 is what is left of large parts that cancel. In our repeats of gradients over 0.3 × 10²¹ V/m² that passed our other checks, our DFT code's and VASP's sizes differed by over a quarter at 3 of 36 sites of Pd and 12 of 55 of Pt.", "At Mn, Pd1 and Pd2, a coarser mesh of k-points may change the gradient by up to a quarter, or by 0.04 × 10²¹ V/m² where it is small.", "The gradients are those of the magnetic state, whose order, uneven filling of the orbitals or slight distortion can give a site a gradient or an asymmetry that the structure's symmetry forbids. Where it makes a site's atoms differ, the largest is given. Vzz runs from −0.140 to −0.122 at Al and from +1.18 to +1.69 at Pd2. An NQR line leaves out the hyperfine field of that order, which would split it."]}, "run_times": {"this_property": ["Our DFT code, r²SCAN single point with electric field gradients, 2 runs (24 atoms, spin-polarised): 83 s (288 k-points) and 2.6 min (576 k-points) on 16 vCPUs (AMD EPYC).", "Our DFT code, r²SCAN single point (24 atoms, 320 k-points, spin-polarised): 2.4 min on 16 vCPUs (AMD EPYC).", "Together these used 1.7 vCPU-hours."]}}